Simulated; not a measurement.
{"formula": "Pr(HCO2)3", "space_group": "R3m", "property": "electric field gradients and quadrupole couplings", "method": {"name": "r²SCAN", "program": "our DFT code", "known_error": "In our tests on 74 crystals, 83 quadrupole couplings of various elements lay typically 10% from the measured ones, and within 25% four times in five, though small ones can be far off."}, "notes": ["The gradients are for atoms at rest. Vzz is the tensor's principal value of largest size. A coupling is the size of eQVzz/h, for the isotope's tabulated quadrupole moment Q (Stone, IAEA, INDC(NDS)-0833, 2021). A site's number counts its element's sites in the structure's order.", "Our tests had no ²H. Where water or a CH₃, NH₃ or NH₄ group turns, a measured coupling is an average, and can be far smaller.", "Any hyperfine field from the 4f moments of Pr is left out.", "The remaining notes are on the crystal's structure and ground state.", "Pr is calculated as trivalent, with its 4f electrons held in the core, so their moment and levels are left out. Its PAW file is pslibrary's, regenerated with an added f projector that was set by agreement with VASP.", "Pr's filled 4f level can really lie above the anions' bands, and narrow the gap greatly.", "The gap in r²SCAN is usually too narrow, unless a real 4f level lies inside it."], "caution": "Some of these results are doubtful; see the notes after them.", "values": {"sites": {"Pr": {"Vzz_1e21_V_per_m2": null}, "H": {"Vzz_1e21_V_per_m2": 2.4, "asymmetry": 0.06, "isotope": "2H", "quadrupole_coupling_size_MHz": 0.166, "highest_NQR_line_MHz": 0.127}, "C": {"Vzz_1e21_V_per_m2": 4.46, "asymmetry": 0.6}, "O1": {"Vzz_1e21_V_per_m2": -12.5, "asymmetry": 0.46, "Vzz_axis": "at 86° to its shortest bond (to C)", "isotope": "17O", "quadrupole_coupling_size_MHz": 7.71, "highest_NQR_line_MHz": 2.23}, "O2": {"Vzz_1e21_V_per_m2": -10.5, "asymmetry": 0.84, "Vzz_axis": "at 89° to its shortest bond (to C)", "isotope": "17O", "quadrupole_coupling_size_MHz": 6.52, "highest_NQR_line_MHz": 1.77}}}, "structure": {"cell": {"a": 10.645, "c": 4.115}, "sites": [["Pr", "3a", 0, 0, 0], ["H", "9b", 0.1613, 0.8387, 0.4599], ["C", "9b", 0.1803, 0.8197, 0.207], ["O", "9b", 0.1345, 0.8655, 0.9827], ["O", "9b", 0.2483, 0.7517, 0.1633]], "relaxed_in": "r²SCAN", "starting_structure": "a measured one from the Crystallography Open Database"}, "ground_state": {"method": "r²SCAN", "program": "our DFT code", "energy_above_hull_meV_per_atom": 120, "magnetic_order_without_4f_moments": "none"}, "notes_on_the_results": {"notes": ["In 10²¹ V/m², Vzz comes out as −3.29 (asymmetry 0.00) at Pr. That isn't given as a value, since the 4f electrons are frozen as a round shell, which leaves out their own gradient.", "By Löwdin's projections, O1's p orbital along the axis of Vzz holds 1.80 electrons, and the two across it 1.51 each on average; O2's p orbital along the axis of Vzz holds 1.79 electrons, and the two across it 1.52 each on average. These counts move charge from anions to cations, so they compare only between sites with like neighbours, and to about 0.03 electron. In our tests such counts followed large changes of a gradient, but not always those of about 10%.", "Where the asymmetry is near 1, Vzz's sign and axis say little."]}, "run_times": {"this_property": ["Our DFT code, r²SCAN single point with electric field gradients (13 atoms, 320 k-points): 13 s on 4 vCPUs (AMD EPYC).", "Our DFT code, r²SCAN single point (13 atoms, 320 k-points): 17 s on 4 vCPUs (AMD EPYC).", "Together these used 2.0 vCPU-minutes."]}}